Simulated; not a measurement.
{"formula": "KAg2FeV2O8", "space_group": "P-3", "property": "electric field gradients and quadrupole couplings", "method": {"name": "r²SCAN+U (U = 2.5 eV on Fe and 1 eV on V)", "program": "dft", "known_error": "In our tests on 74 crystals, none a known magnet or with a U, 83 quadrupole couplings lay typically 10% from the measured ones, but small ones can be far off, and in four salts with nearly degenerate d orbitals Fe's Mössbauer splittings were mostly 1.6 to 3 times too large."}, "notes": ["The gradients are for atoms at rest. Vzz is the tensor's principal value of largest size. A coupling is the size of eQVzz/h, for the isotope's tabulated quadrupole moment Q (Stone, IAEA, INDC(NDS)-0833, 2021). A site's number counts its element's sites in the structure's order.", "The gradients are those of the magnetic state, whose order, uneven filling of the orbitals or slight distortion can give a site a gradient or an asymmetry that the structure's symmetry forbids. Where it makes a site's atoms differ, the largest is given. An NQR line leaves out the hyperfine field of that order, which would split it.", "The remaining notes are on the crystal's structure and ground state.", "In our tests on oxides, the gap in r²SCAN with a U missed measured ones by 0.5 eV on average, and was about as often too wide as too narrow.", "r²SCAN+U can choose the wrong magnetic order, or give one to a crystal that really has none."], "structure": {"cell": {"a": 5.471, "c": 7.291}, "sites": [["K", "1a", 0, 0, 0], ["Ag", "2d", "1/3", "2/3", 0.2806], ["Fe", "1b", 0, 0, 0.5], ["V", "2d", "1/3", "2/3", 0.7365], ["O", "2d", "1/3", "2/3", 0.9629], ["O", "6g", 0.0824, 0.3308, 0.6614]], "relaxed_in": "r²SCAN+U (U = 2.5 eV on Fe and 1 eV on V)", "starting_structure": "a calculated one from the Materials Project"}, "values": {"sites": {"K": {"Vzz_1e21_V_per_m2": -1.31, "asymmetry": 0.0, "isotope": "39K", "quadrupole_coupling_size_MHz": 1.91, "highest_NQR_line_MHz": 0.955}, "Ag": {"Vzz_1e21_V_per_m2": 1.94, "asymmetry": 0.0}, "Fe": {"Vzz_1e21_V_per_m2": -0.69, "asymmetry": 0.05}, "V": {"Vzz_1e21_V_per_m2": -1.43, "asymmetry": 0.01, "Vzz_axis": "along c (towards a neighbouring O)", "isotope": "51V", "quadrupole_coupling_size_MHz": 1.8, "highest_NQR_line_MHz": 0.386}, "O1": {"Vzz_1e21_V_per_m2": 2.79, "asymmetry": 0.0, "isotope": "17O", "quadrupole_coupling_size_MHz": 1.73, "highest_NQR_line_MHz": 0.518}, "O2": {"Vzz_1e21_V_per_m2": -4.28, "asymmetry": 0.42, "isotope": "17O", "quadrupole_coupling_size_MHz": 2.65, "highest_NQR_line_MHz": 0.77}}}, "ground_state": {"method": "r²SCAN+U", "program": "dft", "energy_above_hull_meV_per_atom": 0, "magnetic_order": "antiferromagnetic"}, "notes_on_the_results": {"notes": ["By Löwdin's projections, V's d orbitals hold 3.29 electrons, and dxy + dx²−y² − (dxz + dyz)/2 − dz² is −0.13, with z along the axis of Vzz. These counts move charge from anions to cations, so they compare only between sites with like neighbours, and to about 0.03 electron. A positive imbalance makes Vzz more positive, but uneven p orbitals, which aren't counted, often outweigh it."]}, "run_times": {"this_property": ["r²SCAN+U single point with electric field gradients (28 atoms, 96 k-points, spin-polarised): 37 s on 16 vCPUs (AMD EPYC).", "r²SCAN+U single point (28 atoms, 96 k-points, spin-polarised): 57 s on 16 vCPUs (AMD EPYC).", "Together these used 25 vCPU-minutes."]}}